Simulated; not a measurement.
{"title": "PH₂* → PH* + H*, at the two atoms of one dimer (Si–PH₂ and Si–H) on Si(001)-2×1, strained by −3.0% in its plane", "sort": "decomposition of an adsorbed fragment", "process": "epitaxy on Si from the vapour, or its doping, pretreatment or contamination", "equation": "PH₂* → PH* + H*", "surface": "Si(001)-2×1, strained by −3.0% in its plane: rows of dimers, eight to a cell. It is clean but for the reacting site. The site is the two atoms of one dimer (Si and Si), of which the first bears PH₂ and the second H. In the equation, * marks a group on the surface.", "series": [{"series": "decomposition of an adsorbed fragment, as the strain changes (reaction: PH₂* → PH* + H*; crystal: Si; face: (001)-2×1; cover of the other sites: none; other atom's group: H; at the two atoms of one dimer (Si–PH₂ and Si–H))", "what_changes": "the strain", "here": "strained by −3.0% in its plane"}, {"series": "decomposition of an adsorbed fragment, as the reaction changes (crystal: Si; face: (001)-2×1; cover of the other sites: none; site: the two atoms of one dimer; other atom's group: H; strain: strained by −3.0% in its plane)", "what_changes": "the reaction", "here": "PH₂* → PH* + H*, at the two atoms of one dimer (Si–PH₂ and Si–H)"}, {"series": "decomposition of an adsorbed fragment, as the crystal changes (reaction: PH₂* → PH* + H*; face: (001)-2×1; cover of the other sites: none; site: the two atoms of one dimer; other atom's group: H; strain: strained by −3.0% in its plane)", "what_changes": "the crystal", "here": "Si, at the two atoms of one dimer (Si–PH₂ and Si–H)"}], "method": {"slab": "The slab has 7 atomic layers, and was built, before its strain, at the bulk's r²SCAN+rVV10 lattice constants. Its lowest two layers are held, as is the underside's ending of H. The top's reconstruction and cover were chosen, and weren't tested against others. For this record DFT relaxed all but the 64 held atoms of the slab's 148 (Si₁₁₂PH₃₅), in a periodic cell of 14.91 by 14.91 Å at 90° (2.22 nm²) that is 25 Å high.", "dft": "Plane-wave PAW DFT in our DFT code, with a cutoff of 510 eV (around which the plane waves fade out), the single k-point (0.25, 0.25), Gaussian smearing of 0.02 eV and a dipole correction. Structures were converged on r²SCAN+rVV10's own forces, to 0.03 eV/Å unless a doubt says otherwise, by our optimiser, in which a learned potential only chooses the next point. Each energy is then a single point with a search for lower electronic states, magnetic ones included. The values in HSE06-D3(BJ), rev-vdW-DF2 and RPBE are such single points on r²SCAN+rVV10's structures, and not those methods' own minima or saddles. RPBE has no dispersion term, so can put a state that dispersion binds, as it does a large adsorbed molecule, far too high.", "search": "Paths were searched with the potential PET-MAD (PET-MAD-S 1.6, learned from r²SCAN without spin), with D3(BJ) added. From 13 choices of reacting atoms it relaxed 110 poses with the bonds half made, tried to climb from 16 of them to saddles, and drove the bonds from 10 other starts, and found 16 paths, repeats included. The choices were of these sorts: the group's H moves to a surface Si atom that is two bonds from its site, and its P atom bonds to a surface Si atom that is bonded to its site; the group's H moves to a surface Si atom that is two bonds from its site, and its P atom bonds to a surface Si atom that is two bonds from its site; the group's H moves to a surface Si atom that is two bonds from its site, and its P atom bonds to a surface Si atom that is three or more bonds from its site; the group's H moves to a surface Si atom that is three or more bonds from its site, and its P atom bonds to a surface Si atom that is bonded to its site; the group's H moves to a surface Si atom that is three or more bonds from its site, and its P atom bonds to a surface Si atom that is two bonds from its site; the group's H moves to a surface Si atom that is three or more bonds from its site, and its P atom bonds to a surface Si atom that is three or more bonds from its site. 5 of the lowest paths were then tried in DFT. The record gives one that runs downhill from the gas if there is one, and otherwise the lowest, preferring those without side reactions. Each saddle has a negative curvature in DFT, and was followed down on both sides. A lower path, or another reaction altogether, may exist.", "zero_point_terms": "They are harmonic, from the vibrations of 12 atoms at and around the reacting bonds, with all the others held. Each is for r²SCAN+rVV10's own states, and needn't suit a method whose value is between others.", "warnings": "The optimiser's points go through the program's interface for dynamics, which can warn of a trajectory's energy whenever the search jumps to an unrelated structure. A real change of electronic state at a given structure shows against its single point, and is then listed as a doubt."}, "known_errors": ["This sort of step missed our check against measurements. Against a barrier that we estimated from the measured lifetime of SiH₃ on Si(001) and an assumed prefactor, with zero-point terms added and the lowest of our mechanisms, r²SCAN+rVV10 was 0.34 eV too low (36% of its size). On the same structures the error was 0.34 eV (37%) in HSE06-D3(BJ), 0.53 eV (56%) in rev-vdW-DF2, 0.40 eV (43%) in RPBE.", "In 94 random steps of this kind, a second search with two to four times the tries found a path more than 0.1 eV lower, or one with no barrier, in 6, where barriers averaged 1.0 eV. Six slower ones hadn't ended, and neither search can find a mechanism that wasn't among its routes.", "On our structures, mostly of non-metals, VASP's single points repeated 133 of r²SCAN+rVV10's barriers to 0.008 eV on average (1% of their mean size), and 159 reaction energies to 0.012 eV (1%). A finer k-mesh moved such values by under 0.01 eV on average (under 1%), and by 0.17 eV at most.", "Energies are electronic ones, extrapolated to no smearing, with no zero-point, thermal or entropy terms and no spin–orbit coupling. They hold for this slab and coverage, and the slab's size wasn't varied for this case."], "doubts": ["Some of these results are doubtful; see the notes after them."], "reacting_bonds": {"site_and_mechanism": "the group's H moves to a surface Si atom that is two bonds from its site, and its P atom bonds to a surface Si atom that is two bonds from its site", "bonds_to_form": ["H148–Si7", "P146–Si15"], "bonds_to_break": ["P146–H148"]}, "outcome": "Two saddles were found on the path.", "values": [{"quantity": "barrier", "definition": "The energy of saddle 1 less that of the surface before the step. It's the path's largest rise from a minimum to a later saddle. The path itself starts 0.19 eV above the latter, and no barrier between those two was calculated.", "eV": {"r²SCAN+rVV10": 0.86, "HSE06-D3(BJ)": 1.02, "rev-vdW-DF2": 0.98, "RPBE": 1.02}, "agreement": "The slab's 3 methods with dispersion span 0.16 eV, or 19% of r²SCAN+rVV10's value.", "zero_point_term_to_add_eV": {"r²SCAN+rVV10": -0.11}}, {"quantity": "reverse barrier", "definition": "The energy of saddle 1 less that of the path's end. It's the largest such rise on the way back from the path's end.", "eV": {"r²SCAN+rVV10": 1.27, "HSE06-D3(BJ)": 1.31, "rev-vdW-DF2": 1.1, "RPBE": 1.08}, "agreement": "The slab's 3 methods with dispersion span 0.21 eV, or 17% of r²SCAN+rVV10's value.", "zero_point_term_to_add_eV": {"r²SCAN+rVV10": -0.11}}, {"quantity": "reaction energy", "definition": "The energy of the path's end less that of the surface before the step. It's negative where the step releases energy. The product is the minimum in which this path ends, and may not be the lowest.", "eV": {"r²SCAN+rVV10": -0.41, "HSE06-D3(BJ)": -0.29, "rev-vdW-DF2": -0.12, "RPBE": -0.06}, "agreement": "The slab's 3 methods with dispersion agree on the sign, and span 0.29 eV, or 71% of r²SCAN+rVV10's value. RPBE, without dispersion, has the same sign as r²SCAN+rVV10.", "zero_point_term_to_add_eV": {"r²SCAN+rVV10": 0.0}}, {"quantity": "reaction energy to the lowest product found", "definition": "The same equation's energy, to the lowest product of a separate search over sites and conformers, which was built by rule and relaxed by DFT. No path to that product was calculated. This case's series take this value. Its route or site, before it relaxed: the group's P atom bridges to a Si atom of the next dimer along the row, and what it loses takes that dimer's other atom. In it Si15 is bonded to Si27, P146, Si31 and Si16; Si16 is bonded to H147, Si28, Si32 and Si15; P146 is bonded to H148, Si15 and Si11; H147 is bonded to Si16.", "eV": {"r²SCAN+rVV10": -0.74, "HSE06-D3(BJ)": -0.66, "rev-vdW-DF2": -0.63, "RPBE": -0.57}, "agreement": "The slab's 3 methods with dispersion agree on the sign, and span 0.11 eV, or 15% of r²SCAN+rVV10's value. RPBE, without dispersion, has the same sign as r²SCAN+rVV10."}], "rate_constants": {"about": "log₁₀ of rates in s⁻¹ over one saddle at one site, by harmonic transition-state theory. Each takes its method's energies, and r²SCAN+rVV10's quantum vibrations of the atoms that the zero-point terms cover, with those under 50 cm⁻¹ raised to that. The spread is that of the methods with dispersion. It isn't the whole error, since tunnelling, other paths, anharmonic motion and the other atoms' entropy are left out. None is given where a barrier is too low for the theory, or from a molecule that the method binds by under 3kT. They haven't been checked against measurements, and aren't rates of growth or etching.", "tables": [{"of": "From the surface before the step over saddle 1.", "rates": [{"celsius": 400, "log10_per_second": {"r²SCAN+rVV10": 6.8, "HSE06-D3(BJ)": 5.6, "rev-vdW-DF2": 5.9, "RPBE": 5.6}, "spread_in_decades": 1.2}, {"celsius": 600, "log10_per_second": {"r²SCAN+rVV10": 8.2, "HSE06-D3(BJ)": 7.2, "rev-vdW-DF2": 7.5, "RPBE": 7.2}, "spread_in_decades": 1.0}, {"celsius": 800, "log10_per_second": {"r²SCAN+rVV10": 9.0, "HSE06-D3(BJ)": 8.3, "rev-vdW-DF2": 8.4, "RPBE": 8.3}, "spread_in_decades": 0.7}, {"celsius": 1000, "log10_per_second": {"r²SCAN+rVV10": 9.6, "HSE06-D3(BJ)": 9.0, "rev-vdW-DF2": 9.1, "RPBE": 9.0}, "spread_in_decades": 0.6}]}, {"of": "Backwards from the path's end over saddle 1.", "rates": [{"celsius": 400, "log10_per_second": {"r²SCAN+rVV10": 4.7, "HSE06-D3(BJ)": 4.5, "rev-vdW-DF2": 6.0, "RPBE": 6.1}, "spread_in_decades": 1.5}, {"celsius": 600, "log10_per_second": {"r²SCAN+rVV10": 6.8, "HSE06-D3(BJ)": 6.6, "rev-vdW-DF2": 7.8, "RPBE": 7.9}, "spread_in_decades": 1.2}, {"celsius": 800, "log10_per_second": {"r²SCAN+rVV10": 8.1, "HSE06-D3(BJ)": 7.9, "rev-vdW-DF2": 8.9, "RPBE": 9.0}, "spread_in_decades": 1.0}, {"celsius": 1000, "log10_per_second": {"r²SCAN+rVV10": 9.0, "HSE06-D3(BJ)": 8.9, "rev-vdW-DF2": 9.7, "RPBE": 9.8}, "spread_in_decades": 0.8}]}]}, "notes": ["HSE06-D3(BJ)'s values are less sure, since the program warned of the surface before the step, saddle 1, saddle 2 and the path's end (dispersion reference change)."], "states": {"about": "All of these are r²SCAN+rVV10's, unless a key names another method. An atom's number is its place in the cell, and a bonded neighbour is any atom within about 1.3 times the sum of the covalent radii, which at a saddle can be a mere contact. Energies count from the surface before the step, with any arriving gas far away. An imaginary wavenumber is from DFT's curvature along a direction that the optimiser's model gave, so its size is a lower limit. Stiff vibrations are the harmonic ones above 1300 cm⁻¹, of the atoms around the reacting bonds alone. Bader's charges are left out where their basins were doubtful, and on a slab with covalent bonds between like atoms, where their signs can mislead. Löwdin's are on another scale, and are too positive by the electrons that their orbitals miss, as their mean shows. Atoms' moments are Hirshfeld's. A slab's gap and edges are those of the whole thin slab at its k-points, surface states and underside included, so they aren't the material's own. Those points omit Γ, so they can overstate even the slab's gap, and serve only to compare states. The dipole is the whole cell's, and is positive where its positive end is on top.", "in_order": [{"state": "the surface before the step", "is": "a minimum", "energy_eV": 0.0, "lengths_Å": {"H148–Si7": 4.4, "P146–Si15": 4.33, "P146–H148": 1.43}, "stiff_vibrations_per_cm": [2329, 2352], "bonded_neighbours_Å": {"Si7": "Si8 2.32, Si19 2.36, Si23 2.37", "Si15": "Si16 2.32, Si31 2.36, Si27 2.37", "P146": "H147 1.42, H148 1.43, Si11 2.27", "H148": "P146 1.43"}, "loewdin_charges_e": {"Si7": -0.13, "Si15": -0.14, "P146": 0.0, "H148": 0.04, "mean of all atoms": 0.04}, "gap_eV": {"r²SCAN+rVV10": 0.9, "HSE06-D3(BJ)": 1.31}, "band_edges_from_the_vacuum_eV": {"r²SCAN+rVV10": {"highest_filled": -5.41, "lowest_empty": -4.52}, "HSE06-D3(BJ)": {"highest_filled": -5.62, "lowest_empty": -4.3}}, "dipole_e_Å": -0.24}, {"state": "the path's start", "is": "a minimum", "energy_eV": 0.19, "lengths_Å": {"H148–Si7": 3.56, "P146–Si15": 4.05, "P146–H148": 1.42}}, {"state": "saddle 1", "is": "a saddle", "energy_eV": 0.86, "lengths_Å": {"H148–Si7": 1.69, "P146–Si15": 5.0, "P146–H148": 1.86}, "angles_deg": {"P146–H148–Si7": 143, "H148–P146–Si15": 138}, "imaginary_wavenumber_per_cm": 1023, "stiff_vibrations_per_cm": [2321], "bonded_neighbours_Å": {"Si7": "H148 1.69, Si23 2.32, Si19 2.35, Si8 2.36", "Si15": "Si16 2.33, Si31 2.37, Si27 2.37", "P146": "H147 1.43, Si11 2.27", "H148": "Si7 1.69"}, "loewdin_charges_e": {"Si7": 0.12, "Si15": -0.13, "P146": 0.01, "H148": -0.03, "mean of all atoms": 0.04}, "moments_muB": {"cell": 0.0, "Si8": 0.55, "P146": -0.44, "Si7": -0.18}, "gap_eV": {"r²SCAN+rVV10": 0.73, "HSE06-D3(BJ)": 1.1}, "dipole_e_Å": -0.22}, {"state": "intermediate 1", "is": "a minimum", "energy_eV": 0.27, "lengths_Å": {"H148–Si7": 1.49, "P146–Si15": 4.11, "P146–H148": 3.87}}, {"state": "saddle 2", "is": "a saddle", "energy_eV": 0.31, "lengths_Å": {"H148–Si7": 1.49, "P146–Si15": 3.28, "P146–H148": 4.67}, "angles_deg": {"P146–H148–Si7": 96, "H148–P146–Si15": 139}, "imaginary_wavenumber_per_cm": 59, "stiff_vibrations_per_cm": [2173, 2314], "bonded_neighbours_Å": {"Si7": "H148 1.49, Si19 2.34, Si23 2.34, Si8 2.38", "Si15": "Si16 2.34, Si27 2.36, Si31 2.37", "P146": "H147 1.43, Si11 2.25", "H148": "Si7 1.49"}, "loewdin_charges_e": {"Si7": 0.18, "Si15": -0.09, "P146": -0.04, "H148": -0.04, "mean of all atoms": 0.04}, "moments_muB": {"cell": 0.0, "P146": -0.63, "Si8": 0.59}, "gap_eV": {"r²SCAN+rVV10": 0.81, "HSE06-D3(BJ)": 1.19}, "dipole_e_Å": -0.25}, {"state": "the path's end", "is": "a minimum", "energy_eV": -0.41, "lengths_Å": {"H148–Si7": 1.49, "P146–Si15": 2.37, "P146–H148": 5.65}, "stiff_vibrations_per_cm": [2171, 2310], "bonded_neighbours_Å": {"Si7": "H148 1.49, Si19 2.34, Si23 2.35, Si8 2.39", "Si15": "Si27 2.30, Si31 2.38, Si16 2.38, P146 2.37", "P146": "H147 1.43, Si15 2.37, Si11 2.38", "H148": "Si7 1.49"}, "loewdin_charges_e": {"Si7": 0.17, "Si15": 0.14, "P146": -0.05, "H148": -0.04, "mean of all atoms": 0.04}, "moments_muB": {"cell": 0.0, "Si8": 0.59, "Si16": -0.58}, "gap_eV": {"r²SCAN+rVV10": 0.82, "HSE06-D3(BJ)": 1.19}, "dipole_e_Å": -0.17}]}, "structures": {"about": "Positions in Å of the reacting groups and the atoms that hold them, with the vacuum along +z. The slab is periodic in its plane, so two bonded atoms may be printed a cell apart. The minima and saddles are r²SCAN+rVV10's.", "the path's start": "Si7 8.19 3.74 15.12; Si8 10.50 3.71 15.08; Si11 8.08 7.49 15.22; Si15 7.94 11.16 15.50; Si16 10.13 11.23 14.73; Si19 7.53 1.87 13.94; Si23 7.54 5.63 13.94; Si27 7.57 9.39 13.97; Si31 7.54 12.93 13.99; P146 7.29 7.61 17.34; H147 5.93 7.48 16.93; H148 7.43 6.21 17.56", "saddle 1": "Si7 8.15 3.87 15.18; Si8 10.51 3.74 15.13; Si11 8.10 7.36 15.20; Si15 7.95 11.17 15.52; Si16 10.14 11.22 14.75; Si19 7.51 1.93 14.03; Si23 7.60 5.62 13.74; Si27 7.53 9.35 14.06; Si31 7.54 12.93 14.00; P146 7.39 6.48 17.17; H147 6.04 6.39 16.72; H148 7.65 4.75 16.52", "saddle 2": "Si7 8.15 3.71 15.23; Si8 10.53 3.72 15.16; Si11 8.10 7.53 15.21; Si15 7.93 11.02 15.48; Si16 10.15 11.22 14.75; Si19 7.55 1.87 13.92; Si23 7.52 5.60 14.00; Si27 7.59 9.35 13.85; Si31 7.52 12.88 14.06; P146 7.36 8.29 17.19; H147 6.02 8.39 16.70; H148 7.57 3.66 16.60", "the path's end": "Si7 8.13 3.75 15.27; Si8 10.51 3.73 15.18; Si11 8.13 7.73 15.17; Si15 8.15 10.87 15.17; Si16 10.51 11.14 15.15; Si19 7.53 1.90 13.95; Si23 7.50 5.69 14.10; Si27 7.66 9.30 13.55; Si31 7.48 12.90 14.12; P146 7.45 9.31 16.82; H147 6.11 9.31 16.33; H148 7.57 3.66 16.64"}, "notes_on_the_results": {"doubts": ["In at least one state a bare dimer is flat, with opposed spins, where the clean face's are buckled. ", "The program warned of the lowest product in HSE06-D3(BJ) (dispersion reference change)."]}, "run_times": ["relaxations with the learned potential PET-MAD and D3(BJ) (148 atoms): 62 s on 8 vCPUs (Intel Xeon).", "r²SCAN+rVV10 relaxation in our DFT code, with the learned potential PET-MAD choosing the steps, 10 runs (148 atoms): 84 to 391 s each on 16 vCPUs (AMD EPYC, Intel Xeon).", "r²SCAN+rVV10 single point in our DFT code, with a search for lower electronic states, 18 runs (148 atoms): 155 to 531 s each on 16 vCPUs (AMD EPYC, Intel Xeon).", "search for the step's paths with the learned potential PET-MAD and D3(BJ) (148 atoms): 3,969 s on 16 vCPUs (AMD EPYC).", "r²SCAN+rVV10 search for saddles and their ends in our DFT code, with the learned potential PET-MAD choosing the steps, 2 runs (148 atoms): 1,555 to 5,984 s each on 16 vCPUs (AMD EPYC).", "rev-vdW-DF2 single point in our DFT code, with a search for lower electronic states, 2 runs (148 atoms): 100 to 230 s each on 16 vCPUs (Intel Xeon).", "RPBE single point in our DFT code, with a search for lower electronic states, 2 runs (148 atoms): 75 to 87 s each on 16 vCPUs (AMD EPYC, Intel Xeon).", "HSE06-D3(BJ) single point in our DFT code, with a search for lower electronic states (148 atoms): 18 s on one H200.", "rev-vdW-DF2 single points on 3 structures in our DFT code, with a search for lower electronic states (148 atoms): 344 s on 16 vCPUs (AMD EPYC).", "RPBE single points on 3 structures in our DFT code, with a search for lower electronic states (148 atoms): 486 s on 16 vCPUs (AMD EPYC).", "HSE06-D3(BJ) single points on 3 structures in our DFT code, with a search for lower electronic states (148 atoms): 52 s on one H200.", "r²SCAN+rVV10 force constants by finite differences in our DFT code, 4 runs (148 atoms): 868 to 3,086 s each on 16 vCPUs (AMD EPYC).", "search for the lowest product with the learned potential PET-MAD and D3(BJ) (148 atoms): 412 s on 16 vCPUs (AMD EPYC).", "HSE06-D3(BJ) single point in our DFT code, with a search for lower electronic states (148 atoms): 876 s on 16 vCPUs (Intel Xeon)."]}